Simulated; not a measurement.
{"formula": "TaNbBeB", "space_group": "Amm2", "property": "relaxed structure and formation energy", "method": {"name": "r²SCAN", "program": "dft", "known_error": "On alloys and other crystals with few anions or none in our tests, it missed measured formation enthalpies by 0.05 eV per atom and volumes by 1.5% on average. Its competing phases and elements may have used any of our builds. Put on one zero, their energies agreed within 0.13 meV per atom in nine of ten, but about one magnetic run in fifty ended in another state."}, "notes": ["A learned potential took the relaxation's first steps, and DFT finished it. No distortion of lower symmetry was looked for, except any that an order of spins or orbitals brings, so the crystal may be unstable against one.", "The values with spin–orbit coupling rest on a further run, with no atom moved. All the others leave it out.", "The hull is built from a list of measured and predicted phases of these elements, in the same method. Most of those were relaxed by a learned potential and then loosely by DFT, which in a few left the potential's cell as it was.", "In our tests the cohesive energies of 22 transition metals missed by 0.4 eV per atom on average, and a compound carries its elements' errors in proportion.", "The states at the Fermi level are averaged over about 0.1 eV.", "Our list of phases has no other structure of this formula, so none was compared."], "values": {"formation_energy_eV_per_atom": -0.605, "energy_above_hull_meV_per_atom": 0, "cohesive_energy_eV_per_atom": 6.7, "band_gap_eV": 0.0, "states_at_fermi_level_per_eV_per_atom": 0.36, "unenhanced_sommerfeld_coefficient_mJ_per_K2_per_mol_of_atoms": 0.86, "density_g_per_cm3": 10.06, "volume_Å3_per_atom": 12.12, "magnetic_order": "none", "formation_energy_with_spin_orbit_eV_per_atom": -0.606, "band_gap_with_spin_orbit_eV": 0.0, "states_at_fermi_level_with_spin_orbit_per_eV_per_atom": 0.37, "dimensions_of_bonding": 3, "is_polar": true, "nearest_neighbours_Å": {"Be–B": 1.99, "Ta–B": 2.44, "Nb–Be": 2.45}, "neighbours": {"Ta": "4 B at 2.44 Å, 3 Be (2 at 2.49 and 1 at 2.61 Å), 6 Nb (4 at 2.98 and 2 at 3.08 Å) and 4 Ta (2 at 3.27 and 2 at 3.33 Å)", "Nb": "4 Be at 2.45 Å, 3 B (2 at 2.52 and 1 at 2.56 Å), 6 Ta (4 at 2.98 and 2 at 3.08 Å) and 4 Nb (2 at 3.27 and 2 at 3.33 Å)", "Be": "2 B at 1.99 Å (110° apart), 4 Nb at 2.45 Å and 3 Ta (2 at 2.49 and 1 at 2.61 Å)", "B": "2 Be at 1.99 Å (110° apart), 4 Ta at 2.44 Å and 3 Nb (2 at 2.52 and 1 at 2.56 Å)"}, "shortest_distances_of_other_pairs_Å": {"Be–Be": 3.27}, "lowest_mixture_of_other_formulas": [{"formula": "Nb2BeB", "space_group": "Amm2", "share_of_atoms": 0.5, "formation_energy_eV_per_atom": -0.565, "structure_is_by_analogy": true}, {"formula": "Ta2BeB", "space_group": "Amm2", "share_of_atoms": 0.5, "formation_energy_eV_per_atom": -0.638, "structure_is_from": "our own calculations"}], "energy_above_that_mixture_meV_per_atom": -4}, "structure": {"cell": {"a": 3.266, "b": 3.325, "c": 8.925}, "sites": [["Ta", "2a", 0, 0, 0], ["Nb", "2b", 0.5, 0, 0.2921], ["Be", "2a", 0, 0, 0.7071], ["B", "2b", 0.5, 0, 0.5792]], "relaxed_in": "r²SCAN", "before_relaxation": {"source": "a calculated one from the Alexandria database", "space_group": "Amm2", "cell": {"a": 3.28, "b": 3.332, "c": 8.975}, "sites": [["Ta", "2a", 0, 0, 0], ["Nb", "2b", 0.5, 0, 0.2923], ["Be", "2a", 0, 0, 0.7064], ["B", "2b", 0.5, 0, 0.5799]]}}, "notes_on_the_results": {"notes": ["The formation energy is relative to bcc Ta, bcc Nb, hcp Be and α-rhombohedral B.", "The relaxed crystal is itself among the listed phases, one from Alexandria.", "No lower state came from starting with parallel or opposed spins."]}, "run_times": {"relaxation_and_ground_state": ["The learned potential PET-MAD, first guess at the structure, which DFT may not use (4 atoms): 10 s on 4 vCPUs (AMD EPYC).", "r²SCAN single point, 11 runs: from 4 s (4 atoms, 672 k-points, light settings) to 22 s (8 atoms, 336 k-points, spin-polarised, light settings) on 4 vCPUs, summing to 1.7 min.", "r²SCAN relaxation (4 atoms, 768 k-points, 7 steps): 8 s on 4 vCPUs (AMD EPYC).", "r²SCAN relaxation (4 atoms, 4,500 k-points, 6 steps): 9 s on 16 vCPUs (AMD EPYC).", "r²SCAN single point with band energies (4 atoms, 864 k-points, bands at 650 k-points): 10 s on 4 vCPUs (AMD EPYC).", "r²SCAN single point with density of states (4 atoms, 4,000 k-points): 11 s on 16 vCPUs (Intel Xeon).", "r²SCAN+SOC single point with density of states (4 atoms, 4,000 k-points): 22 s on 16 vCPUs (Intel Xeon).", "Together these used 20 vCPU-minutes."]}}